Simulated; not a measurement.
{"formula": "ScCoRhSn", "space_group": "F-43m", "property": "relaxed structure and formation energy", "method": {"name": "r²SCAN", "program": "dft", "known_error": "On magnetic metals in our tests, it missed measured formation enthalpies by 0.08 eV per atom and volumes by 2% on average. Its competing phases and elements may have used any of our builds. Put on one zero, their energies agreed within 0.13 meV per atom in nine of ten, but about one magnetic run in fifty ended in another state."}, "notes": ["A learned potential took the relaxation's first steps, and DFT finished it. No distortion of lower symmetry was looked for, except any that an order of spins or orbitals brings, so the crystal may be unstable against one.", "The values with spin–orbit coupling rest on a further run, with no atom moved and the spins started along c. All the others leave it out.", "The hull is built from a list of measured and predicted phases of these elements, in the same method. Most of those were relaxed by a learned potential and then loosely by DFT, which in a few left the potential's cell as it was.", "In our tests the cohesive energies of 22 transition metals missed by 0.4 eV per atom on average, and a compound carries its elements' errors in proportion.", "The states at the Fermi level are averaged over about 0.1 eV.", "Our list of phases has no other structure of this formula, so none was compared.", "r²SCAN puts the magnetic metals Cr, Fe and Co too low in energy beside many of their compounds, so one that has been made can seem unstable, most of all where that element is among its competing phases. In our tests, the formation energies of CoSb, Co₂P, Zr₂Co, HfCo₂, FeGe, FeSi and Cr₃Si lay about 0.1 to 0.2 eV per atom above measured ones, but those of Pt's alloys with Cr or Fe (CrPt₃, FePt, FePt₃ and Fe₃Pt) lay about as far below. r²SCAN puts grey tin, the reference for Sn, about 0.1 eV per atom too far below white tin, the metal (against the real difference in Mehl et al., arXiv:2010.07168). So a metal's formation energy can be about 0.1 eV too high for each Sn atom, as our fit to measured intermetallics also finds, with a wide scatter. That changes its energy above the hull only where elemental Sn is a competing phase.", "r²SCAN can give a metal moments that are too large, or that the real one lacks, and can choose the wrong order."], "caution": "Some of these results are doubtful; see the notes after them.", "structure": {"cell": {"a": 6.336}, "sites": [["Sc", "4a", 0, 0, 0], ["Co", "4c", 0.25, 0.25, 0.25], ["Rh", "4d", 0.75, 0.75, 0.75], ["Sn", "4b", 0.5, 0.5, 0.5]], "relaxed_in": "r²SCAN", "before_relaxation": {"source": "a calculated one from the Open Quantum Materials Database", "space_group": "F-43m", "cell": {"a": 6.346}, "sites": [["Sc", "4a", 0, 0, 0], ["Co", "4c", 0.25, 0.25, 0.25], ["Rh", "4d", 0.75, 0.75, 0.75], ["Sn", "4b", 0.5, 0.5, 0.5]]}}, "values": {"formation_energy_eV_per_atom": -0.668, "energy_above_hull_meV_per_atom": 15, "cohesive_energy_eV_per_atom": 5.03, "band_gap_eV": 0.0, "states_at_fermi_level_per_eV_per_atom": 0.28, "unenhanced_sommerfeld_coefficient_mJ_per_K2_per_mol_of_atoms": 0.66, "density_g_per_cm3": 8.5, "volume_Å3_per_atom": 15.9, "magnetic_order": "antiferromagnetic", "kind_of_order_is_decided_in_this_method": true, "net_moment_μB_per_formula_unit": 0.0, "formation_energy_with_spin_orbit_eV_per_atom": -0.665, "band_gap_with_spin_orbit_eV": 0.0, "states_at_fermi_level_with_spin_orbit_per_eV_per_atom": 0.28, "dimensions_of_bonding": 3, "is_polar": false, "nearest_neighbours_Å": {"Co–Sn": 2.74, "Sc–Co": 2.74, "Sc–Rh": 2.74}, "neighbours": {"Sc": "4 Co at 2.74 Å, 4 Rh at 2.74 Å and 6 Sn at 3.17 Å", "Co": "4 Sc at 2.74 Å, 4 Sn at 2.74 Å and 6 Rh at 3.17 Å", "Rh": "4 Sc at 2.74 Å, 4 Sn at 2.74 Å and 6 Co at 3.17 Å", "Sn": "4 Co at 2.74 Å, 4 Rh at 2.74 Å and 6 Sc at 3.17 Å"}, "lowest_mixture_of_other_formulas": [{"formula": "Sc2Rh3Sn2", "space_group": "R3m", "share_of_atoms": 0.583, "formation_energy_eV_per_atom": -0.962, "structure_is_by_analogy": true}, {"formula": "ScCo2Sn", "space_group": "Fm-3m", "share_of_atoms": 0.333, "formation_energy_eV_per_atom": -0.364, "structure_is_from": "the Materials Project"}, {"formula": "Co", "share_of_atoms": 0.083}], "energy_above_that_mixture_meV_per_atom": 15}, "notes_on_the_results": {"notes": ["The formation energy is relative to hcp Sc (ferromagnetic in r²SCAN, unlike the real metal; the moments lower that metal by about 40 meV per Sc atom), ferromagnetic fcc Co (lower in r²SCAN than its usual form), fcc Rh and grey Sn.", "In its magnetic order, a distortion strains the crystal by up to 0.2%, which is averaged out in the structure that is given.", "Its electrons could fill whole bands, but these overlap the next by at least 1.66 eV."]}, "run_times": {"relaxation_and_ground_state": ["The learned potential PET-OMat, first guess at the structure, which DFT may not use (4 atoms): 11 s on 4 vCPUs (AMD EPYC).", "r²SCAN single point, 8 runs: from 6 s (4 atoms, 9×9×9 k-mesh, light settings) to 39 s (8 atoms, 720 k-points, spin-polarised) on 4 vCPUs (AMD EPYC), summing to 2.4 min.", "r²SCAN single point (16 atoms, 256 k-points, spin-polarised, light settings): 21 s on 16 vCPUs (AMD EPYC).", "r²SCAN relaxation (4 atoms, 9×9×9 k-mesh, spin-polarised, 4 steps): 13 s on 4 vCPUs (AMD EPYC).", "r²SCAN relaxation, 2 runs (spin-polarised, 4 steps): 14 s (4 atoms, 15×15×15 k-mesh) and 22 s (8 atoms, 720 k-points) on 16 vCPUs (AMD EPYC).", "r²SCAN single point with band energies (8 atoms, 720 k-points, bands at 186 k-points, spin-polarised): 24 s on 16 vCPUs (AMD EPYC).", "r²SCAN single point with density of states (8 atoms, 245 k-points, 1,960-point k-mesh for the density of states, spin-polarised): 18 s on 16 vCPUs (AMD EPYC).", "r²SCAN+SOC single point with density of states (8 atoms, 245 k-points, 1,960-point k-mesh for the density of states): 34 s on 16 vCPUs (AMD EPYC).", "Together these used 47 vCPU-minutes."]}}